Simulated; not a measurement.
{"formula": "AgAl3As2Te2", "space_group": "P-4m2", "property": "point defect", "of": {"defect": "Al vacancy", "site": ["Al", "2f", 0.5, 0.5, 0.2775]}, "method": {"name": "HSE06 supercell at one k-point, with the atoms held where r²SCAN+rVV10 left them after a search in PBEsol, and corrected for its size", "program": "VASP 6.6.1, with our DFT code for the band gap and the permittivities, and pydefect 0.10.1 for the correction"}, "notes": ["The remaining notes are on the crystal's structure and ground state.", "r²SCAN+rVV10 puts Cu's and Ag's filled d levels too high, so such a compound's gap is typically 0.6 to 1.1 eV too narrow, and can close."], "caution": "Some of these results are doubtful; see the notes after them.", "structure": {"cell": {"a": 4.123, "c": 12.369}, "sites": [["Ag", "1a", 0, 0, 0], ["Al", "1d", 0, 0, 0.5], ["Al", "2f", 0.5, 0.5, 0.2775], ["As", "2g", 0, 0.5, 0.3886], ["Te", "2g", 0, 0.5, 0.8522]], "relaxed_in": "r²SCAN+rVV10", "starting_structure": "a calculated one, made by putting other elements into a structure from the Materials Project or the Crystallography Open Database and relaxing it with the learned potential PET-OMat"}, "values": {"stable_charges": null, "transition_levels": null}, "ground_state": {"method": "r²SCAN+rVV10", "program": "our DFT code", "energy_above_hull_meV_per_atom": 32, "magnetic_order": "none"}, "notes_on_the_results": {"notes": ["Charges from +1 to −3 were calculated, in a supercell of 64 atoms whose images lie 11.7 Å apart. There, at one mean-value k-point, away from Γ, VASP relaxed 23 defect structures with PBEsol, and then, with r²SCAN+rVV10, the best at each charge that the defect held. A relaxation stops, often at its first step in the second functional, once it is predicted to gain under 4 meV more in the first or 8 meV in the second, and that gain is counted. One that runs out of steps may have up to 50 meV left. The size correction (after Kumagai and Oba) uses a static permittivity of 9.8. Of two sites it is on the one that is lowest at a charge of −3, by 0.15 eV in PBEsol. Its other charges were started only there, and on another site its levels may differ.", "VASP then ran HSE06 on five of the defect's structures and on the perfect cell, with the atoms held. Those are the states that were stable in r²SCAN or might become so, and the hybrid hasn't tested any other charge. The valence-band top is the perfect cell's highest level, moved by r²SCAN's step from its k-point to the true top, and the gap of 1.5 eV is HSE06's by our DFT code. These values leave out spin–orbit coupling, which narrows the ground state's gap by 0.03 eV.", "Its levels in HSE06 aren't settled, since not every run finished soundly.", "Counting from the valence-band top, the study from r²SCAN+rVV10's energies, in the same gap, has (+1/0) at 0.30 eV; (0/−1) at 0.40 eV; (−1/−2) at 0.44 eV; (−2/−3) at 0.69 eV. Not all of that study's levels are settled.", "These further numbers aren't settled. By HSE06's own states, at +1, 0, −1 and −3, (+1/0) lies 0.39 eV above the valence-band top, (0/−1) lies 0.46 eV above the valence-band top and (−1/−3) lies 0.62 eV above the valence-band top."], "on_the_method": {"known_error": "This sort of defect wasn't checked systematically, but donors' levels deeper than 0.1 eV were 0.3 eV from measured ones on average, and anion vacancies' 0.5 eV."}}, "run_times": {"this_property": ["Our DFT code, r²SCAN single point, 2 runs (8 atoms): 10 s (50 k-points) and 10 s (243 k-points) on 4 vCPUs.", "Our DFT code, r²SCAN single point with band energies, 2 runs (8 atoms, 50 k-points): 9 s (bands at 10 k-points) and 12 s (bands at 42 k-points) on 4 vCPUs (AMD EPYC).", "Our DFT code, HSE06 single point with band energies (8 atoms, 147 k-points, bands at 3 k-points): 1.8 min on 16 vCPUs (AMD EPYC).", "Our DFT code, r²SCAN single point with band energies (8 atoms, 147 k-points, bands at 4 k-points): 8 s on 4 vCPUs (AMD EPYC).", "Our DFT code, r²SCAN DFPT Γ-point phonons, permittivity and Born charges with their ground state (8 atoms, 128 k-points, 432-point k-mesh for the density and further k-points of its own for the field's response): 54 s on 16 vCPUs (AMD EPYC).", "pydefect, finite-size charge corrections, 29 runs: 2 to 3 s each on 4 vCPUs (AMD EPYC), summing to 65 s.", "Its runs, timed or not, include those on the perfect crystal, and the semilocal search for the defect's structures."]}}